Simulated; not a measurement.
{"formula": "ZnMnS2", "space_group": "P3m1", "property": "piezoelectric response", "method": {"name": "r²SCAN, from the Berry phases and stresses of strained cells, the Born charges and the vibrations at Γ, at 0 K, with those charges from Berry phases, and with the electronic permittivity in HSE06, in its magnetic order and averaged over that order's domains", "program": "dft", "known_error": "In our tests of r²SCAN on three crystals like wurtzite, d₃₃ was 2 to 20% from the measured one, and a soft crystal's coefficients, or those whose electrons' and atoms' parts largely cancel, can be much further off; none of those tests was on a magnet."}, "notes": ["The coefficients are the independent ones of one structural domain, in Voigt's notation, with x along a and y in the plane of a and b. e is for a held strain, and d for a free crystal. Both change sign in the inverted crystal.", "The remaining notes are on the crystal's structure and ground state.", "r²SCAN can choose the wrong magnetic order, or give one to a crystal that really has none."], "caution": "Some of these results are doubtful; see the notes after them.", "values": {"largest_longitudinal_e_C_per_m2": 0.19, "largest_longitudinal_d_pC_per_N": 3.2, "largest_shear_d_pC_per_N": 6.2, "size_of_hydrostatic_d_pC_per_N": 0.6, "largest_longitudinal_g_mV_m_per_N": 44.7, "largest_thickness_coupling_k2_percent": 0.4, "largest_shear_thickness_coupling_k2_percent": 1.1, "largest_clamped_film_e31f_C_per_m2": 0.22, "largest_harvesting_figure_GPa": 0.67, "e_C_per_m2": {"e15": 0.12, "e22": -0.05, "e31": 0.12, "e33": -0.19}, "d_pC_per_N": {"d15": 5.8, "d22": -1.0, "d31": 1.7, "d33": -2.8}, "elastic_constants_GPa": {"C11": 101, "C12": 50.3, "C13": 47.7, "C33": 127, "C44": 20.7, "C14": -0.5}}, "structure": {"cell": {"a": 3.851, "c": 6.393}, "sites": [["Zn", "1a", 0, 0, 0], ["Mn", "1b", "1/3", "2/3", 0.4988], ["S", "1a", 0, 0, 0.6338], ["S", "1b", "1/3", "2/3", 0.1204]], "relaxed_in": "r²SCAN", "starting_structure": "a calculated one from the Materials Project"}, "ground_state": {"method": "r²SCAN", "program": "dft", "energy_above_hull_meV_per_atom": 17, "magnetic_order": "antiferromagnetic"}, "notes_on_the_results": {"notes": ["Those differ slightly, which adds to the error of any difference between the runs, and can by itself fail a check.", "Perturbation theory here doesn't take r²SCAN with spin, so the electronic permittivity, on which k² and g rest in part, is HSE06's. The field's k-mesh was a little too coarse. So HSE06's response is corrected by half of the change that PBEsol+U shows from that mesh to a converged one, since HSE06's electronic permittivity changed by about that share in our tests. Uncorrected, the mean electronic permittivity is 5.01. In our tests HSE06's electronic permittivity was 5% below the measured one in MnO, and 7 to 25% below PBEsol+U's in four oxides.", "The longitudinal e is largest in size along c, at −0.19 C/m². Of that, +0.73 comes from the electrons with the atoms held, and −0.92 from the atoms' shifts, which follow the vibration at 276 cm⁻¹ (64% S and 27% Mn, by kinetic energy).", "A plate's most nearly longitudinal thickness vibration has a coupling k² of up to 0.4%, with the plate's normal along c. Along it, the static permittivity with the cell held is 8.2, and the stiffness against stretching is 127 GPa. A shear thickness vibration's k² is up to 1.1%, with the normal along (x, y, z) = (0.00, −0.54, 0.84). Its motion is along (x, y, z) = (0.00, 0.91, 0.42), with an e of 0.16 C/m² in size and a stiffness at zero field of 29.2 GPa. The static permittivity along that normal is 8.1.", "In a film that its substrate holds in the plane, the transverse coefficient e₃₁,f, which is the charge on its faces for a stretch in the plane, is up to 0.22 C/m² in size, with the film's normal along (x, y, z) = (0.00, −0.92, 0.40). With that normal, e₃₁,f is −0.22 C/m² for a stretch along (x, y, z) = (0.00, 0.40, 0.92), against −0.07 for one across that. Of the −0.22, +0.71 comes from the electrons with the atoms held, and −0.93 from the atoms' shifts. The harvesting figure e₃₁,f²/ε is up to 0.67 GPa, with the normal along (x, y, z) = (0.00, −0.92, 0.40), where the film's relative permittivity is 8.0.", "In size, the largest longitudinal d is 3.2 pC/N, along (x, y, z) = (0.00, −0.89, 0.45). The largest voltage coefficient g of a plate with electrodes on its faces, which is d over the free crystal's permittivity, both along its normal, is 44.7 mV m/N, along (x, y, z) = (0.00, −0.89, 0.45). The largest shear coefficient of any cut is 6.2 pC/N in size, with the field along a, and the shear in a plane that contains the field. The hydrostatic coefficient, which is the polarisation that an equal pressure on all sides gives, is 0.6 pC/N in size. For a field along the polar axis, in whichever sense gives the larger result, the least of the three principal strain coefficients is −1.9 pC/N.", "The electrons' and the atoms' parts largely cancel, so e and the figures that follow from it are rough.", "For comparison, the crystal was relaxed again and calculated wholly in PBEsol, with a U of 3.9 eV on Mn. Its volume there is 0.4% larger. Its gap on the k-mesh is then 2.15 eV. That gives a largest longitudinal e of 0.21 C/m² and d of 4.6 pC/N. That relaxation, and any run in PBEsol with phonons or Berry phases, count in this record's times, but not in its values.", "The remaining notes are on the crystal's structure and ground state.", "A non-collinear magnetic order, of which none was calculated, is likely to be lower.", "In its magnetic order, a distortion strains the crystal by up to 0.2% and shifts atoms by up to 0.02 Å, which is averaged out in the structure that is given.", "Without a U, the gap in r²SCAN of a compound with moments on an open d shell can be several times too narrow."]}, "run_times": {"this_property": ["r²SCAN finite-difference Γ-point phonons with their ground state (16 atoms, 48 k-points, spin-polarised): 5.8 min on 16 vCPUs (Intel Xeon).", "r²SCAN single point with Berry-phase polarisation, 34 runs (16 atoms, spin-polarised): from 9 s (4×4×4 k-mesh) to 68 s (100 k-points) on 16 vCPUs, summing to 17 min.", "HSE06 single point (16 atoms, 16 k-points, spin-polarised): 35 s on 16 vCPUs (Intel Xeon).", "HSE06 DFPT permittivity and Born charges with their ground state (16 atoms, 16 k-points, spin-polarised): 13 min on 32 vCPUs (AMD EPYC).", "PBEsol+U single point (16 atoms, 36 k-points, spin-polarised): 15 s on 4 vCPUs (AMD EPYC).", "PBEsol+U single point, 2 runs (16 atoms, 108 k-points, spin-polarised): 15 to 16 s each on 16 vCPUs.", "PBEsol+U single point with band energies, 6 runs (16 atoms, 108 k-points, spin-polarised): from 10 s (bands at 5 k-points) to 35 s (bands at 73 k-points) on 16 vCPUs, summing to 2.3 min.", "PBEsol+U DFPT permittivity and Born charges with their ground state (16 atoms, 16 k-points, spin-polarised): 51 s on 16 vCPUs (AMD EPYC).", "PBEsol+U DFPT permittivity and Born charges with their ground state (16 atoms, 48 k-points, further k-points of its own for the field's response, spin-polarised): 1.7 min on 16 vCPUs (Intel Xeon).", "PBEsol+U relaxation (16 atoms, 36 k-points, spin-polarised, 5 steps): 9 s on 16 vCPUs (AMD EPYC).", "PBEsol+U DFPT Γ-point phonons, permittivity and Born charges with their ground state (16 atoms, 48 k-points, further k-points of its own for the field's response, spin-polarised): 3.0 min on 16 vCPUs (Intel Xeon).", "PBEsol+U single point with Berry-phase polarisation, 5 runs (16 atoms, 4×4×4 k-mesh, spin-polarised): 42 to 61 s each on 4 vCPUs (Intel Xeon), summing to 4.1 min.", "PBEsol+U single point with Berry-phase polarisation, 4 runs (16 atoms, 4×4×4 k-mesh, spin-polarised): 10 to 24 s each on 16 vCPUs (Intel Xeon), summing to 63 s.", "Together these used 16 vCPU-hours."]}}